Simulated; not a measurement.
{"series": "CHCHCH* → C2H2* + CH*, on the clean faces of conductors", "what_changes": "the face", "about": "These values are gathered from the members' own records, and the series may have further members that aren't given here. A pair of members is compared in the methods that have both. The methods disagree on it if two put it in opposite orders, each by more than any stated margin, and it's otherwise too close to tell if one is within that margin. Signs are counted likewise. A percentage is null where the mean size is within the margin. Agreement between methods doesn't show that they're right.", "quantities": [{"quantity": "the reaction's energy, in eV", "methods_and_checks": ["Plane-wave PAW DFT. rev-vdW-DF2 made the structures and vibrations, from starts that learned potentials proposed, and r²SCAN+rVV10, optB88-vdW and RPBE are single points on those structures. optB88-vdW is close kin to rev-vdW-DF2, so their agreement shows little, and RPBE has no dispersion, so it binds large fragments too weakly. A star marks what is adsorbed. Each fragment is alone in its cell on a clean face, where a film that grows is crowded and rough. Energies are electronic, with no zero-point energy unless they say so. Against 9 binding energies of H, O and small molecules on Ru, Rh and Ir, derived from measurements, the mean absolute error was 0.33 eV (29% of the mean size) in rev-vdW-DF2, 0.49 (43%) in r²SCAN+rVV10, 0.33 (29%) in optB88-vdW and 0.29 (25%) in RPBE. In rev-vdW-DF2, all of them were too strong. RPBE's error is mostly that of NH₃ and two alkanes, which it binds too weakly or not at all. In rev-vdW-DF2, 7 differences between them of over 0.2 eV (0.61 on average) were 25% off, and 100% had the right sign. So rev-vdW-DF2 missed our pass mark (0.2 eV and 25%, with differences under 50% off and 85% right in sign). Trends between faces are barely tested. No measured case had a halogen, a precursor or a large ligand, or was on Mo or a compound."], "members": [{"member": "C54-TiSi₂(131)", "rev-vdW-DF2": 0.02, "r²SCAN+rVV10": -0.16, "optB88-vdW": -0.07, "RPBE": -0.02}, {"member": "Co(0001)", "rev-vdW-DF2": -0.31, "r²SCAN+rVV10": -0.07, "optB88-vdW": -0.28, "RPBE": -0.24}, {"member": "CoAl(110)", "rev-vdW-DF2": -0.81, "r²SCAN+rVV10": -1.02, "optB88-vdW": -0.74, "RPBE": -0.9}, {"member": "CoSi₂(110)", "rev-vdW-DF2": 0.79, "r²SCAN+rVV10": 0.64, "optB88-vdW": 0.81, "RPBE": 0.76}, {"member": "CoSi₂(111)", "rev-vdW-DF2": 0.71, "r²SCAN+rVV10": 0.56, "optB88-vdW": 0.77, "RPBE": 0.85}, {"member": "Cu(111)", "rev-vdW-DF2": 0.97, "r²SCAN+rVV10": 0.89, "optB88-vdW": 1.01, "RPBE": 0.99}, {"member": "Ir(100)", "rev-vdW-DF2": -0.63, "r²SCAN+rVV10": -0.71, "optB88-vdW": -0.52, "RPBE": -0.61}, {"member": "IrAl(110)", "rev-vdW-DF2": 0.21, "r²SCAN+rVV10": 0.02, "optB88-vdW": 0.35, "RPBE": 0.33}, {"member": "IrSi(011)", "rev-vdW-DF2": 1.19, "r²SCAN+rVV10": 1.2, "optB88-vdW": 1.24, "RPBE": 1.38}, {"member": "MnP-type RhSi(011)", "rev-vdW-DF2": 1.2, "r²SCAN+rVV10": 1.19, "optB88-vdW": 1.29, "RPBE": 1.23}, {"member": "Mo(110)", "rev-vdW-DF2": -1.16, "r²SCAN+rVV10": -1.32, "optB88-vdW": -1.18, "RPBE": -1.22}, {"member": "Ni(111)", "rev-vdW-DF2": -0.28, "r²SCAN+rVV10": -0.17, "optB88-vdW": -0.23, "RPBE": -0.25}, {"member": "NiAl(100)", "rev-vdW-DF2": 0.31, "r²SCAN+rVV10": 0.42, "optB88-vdW": 0.25, "RPBE": 0.27}, {"member": "NiAl(110)", "rev-vdW-DF2": 0.06, "r²SCAN+rVV10": 0.0, "optB88-vdW": 0.09, "RPBE": 0.0}, {"member": "NiSi(010)", "rev-vdW-DF2": -0.1, "r²SCAN+rVV10": -0.22, "optB88-vdW": -0.13, "RPBE": -0.09}, {"member": "NiSi(111)", "rev-vdW-DF2": 0.18, "r²SCAN+rVV10": 0.06, "optB88-vdW": 0.27, "RPBE": 0.25}, {"member": "NiSi₂(111)", "rev-vdW-DF2": 1.15, "r²SCAN+rVV10": 1.31, "optB88-vdW": 1.11, "RPBE": 1.21}, {"member": "Ni₂Al₃(10-11)", "rev-vdW-DF2": -0.68, "r²SCAN+rVV10": -0.83, "optB88-vdW": -0.72, "RPBE": -0.59}, {"member": "Pt(111)", "rev-vdW-DF2": -0.44, "r²SCAN+rVV10": -0.55, "optB88-vdW": -0.41, "RPBE": -0.44}, {"member": "PtSi(011)", "note": "CH* moves an atom of the slab by 0.8 Å, so it doesn't simply lie on the face as that was cut.", "rev-vdW-DF2": 1.35, "r²SCAN+rVV10": 1.31, "optB88-vdW": 1.28, "RPBE": 1.31}, {"member": "Rh(100)", "rev-vdW-DF2": -0.71, "r²SCAN+rVV10": -0.81, "optB88-vdW": -0.6, "RPBE": -0.64}, {"member": "RhAl(110)", "rev-vdW-DF2": 0.15, "r²SCAN+rVV10": 0.02, "optB88-vdW": 0.13, "RPBE": 0.21}, {"member": "TaSi₂(10-12)", "rev-vdW-DF2": 0.25, "r²SCAN+rVV10": 0.33, "optB88-vdW": 0.21, "RPBE": 0.34}, {"member": "TiN(100)", "rev-vdW-DF2": 1.49, "r²SCAN+rVV10": 1.64, "optB88-vdW": 1.67, "RPBE": 1.94}, {"member": "tetragonal MoSi₂(112)", "note": "CH* moves distant atoms of the slab by up to 0.46 Å, so its energy may include a change of the face itself.", "rev-vdW-DF2": -0.21, "r²SCAN+rVV10": -0.33, "optB88-vdW": -0.18, "RPBE": 0.01}, {"member": "η₂-CuAl(001)", "rev-vdW-DF2": 0.63, "r²SCAN+rVV10": 0.64, "optB88-vdW": 0.53, "RPBE": 0.57}, {"member": "θ-CuAl₂(001)", "rev-vdW-DF2": 0.09, "r²SCAN+rVV10": -0.09, "optB88-vdW": 0.07, "RPBE": 0.09}], "agreement": {"margin": 0.05, "all methods but RPBE": {"on_each_member's_sign": {"agree": 22, "disagree": 1, "too_close_to_tell": 4}, "on_each_pair's_order": {"agree": 318, "disagree": 10, "too_close_to_tell": 23}}, "all methods": {"on_each_member's_sign": {"agree": 21, "disagree": 1, "too_close_to_tell": 5}, "on_each_pair's_order": {"agree": 315, "disagree": 15, "too_close_to_tell": 21}}, "r²SCAN+rVV10 against rev-vdW-DF2": {"on_each_member's_sign": {"agree": 22, "disagree": 1, "too_close_to_tell": 4}, "on_each_pair's_order": {"agree": 327, "disagree": 5, "too_close_to_tell": 19}, "mean_difference": -0.0544, "mean_absolute_difference_as_percent_of_the_mean_size": 20.0, "mean_absolute_difference_in_changes_between_members_as_percent_of_their_mean_size": 16.3}, "optB88-vdW against rev-vdW-DF2": {"on_each_member's_sign": {"agree": 26, "disagree": 0, "too_close_to_tell": 1}, "on_each_pair's_order": {"agree": 329, "disagree": 2, "too_close_to_tell": 20}, "mean_difference": 0.0222, "mean_absolute_difference_as_percent_of_the_mean_size": 10.3, "mean_absolute_difference_in_changes_between_members_as_percent_of_their_mean_size": 9.8}, "RPBE against rev-vdW-DF2": {"on_each_member's_sign": {"agree": 24, "disagree": 0, "too_close_to_tell": 3}, "on_each_pair's_order": {"agree": 331, "disagree": 5, "too_close_to_tell": 15}, "mean_difference": 0.0489, "mean_absolute_difference_as_percent_of_the_mean_size": 13.4, "mean_absolute_difference_in_changes_between_members_as_percent_of_their_mean_size": 13.5}}}, {"quantity": "the barrier, as the rise from the reactants to the highest of them, the top and the products, in eV", "methods_and_checks": ["Plane-wave PAW DFT. rev-vdW-DF2 made the structures and vibrations, from starts that learned potentials proposed, and r²SCAN+rVV10, optB88-vdW and RPBE are single points on those structures. optB88-vdW is close kin to rev-vdW-DF2, so their agreement shows little, and RPBE has no dispersion, so it binds large fragments too weakly. A star marks what is adsorbed. Each fragment is alone in its cell on a clean face, where a film that grows is crowded and rough. Energies are electronic, with no zero-point energy unless they say so. Against 15 barriers of small molecules on Ru, Rh, Ir and NiAl, derived from measurements (three are those of functionals that match molecular beams, one of them RPBE), the mean absolute error was 0.41 eV (46% of the mean size) in rev-vdW-DF2, 0.50 (55%) in r²SCAN+rVV10, 0.35 (39%) in optB88-vdW and 0.16 (18%) in RPBE. On average rev-vdW-DF2 put the 7 from the gas 0.56 eV (77%) too low, the 5 splittings on the surface 0.29 eV (31%) too low and the 3 recombinations 0.28 eV (22%) too high. In rev-vdW-DF2, 29 differences between them of over 0.2 eV (0.87 on average) were 58% off, and 86% had the right sign. So rev-vdW-DF2 missed our pass mark (0.2 eV and 25%, with differences under 50% off and 85% right in sign). RPBE met it. Trends between faces are barely tested. No measured case had a halogen, a precursor or a large ligand, or was on Mo or a silicide."], "members": [{"member": "C54-TiSi₂(131)", "rev-vdW-DF2": 1.26, "r²SCAN+rVV10": 1.32, "optB88-vdW": 1.28, "RPBE": 1.25}, {"member": "Co(0001)", "note": "On a rigid slab the saddle has no imaginary mode, so its lowest one is left out of the rates.", "rev-vdW-DF2": 0.64, "r²SCAN+rVV10": 0.91, "optB88-vdW": 0.7, "RPBE": 0.73}, {"member": "CoAl(110)", "rev-vdW-DF2": 0.38, "r²SCAN+rVV10": 0.29, "optB88-vdW": 0.45, "RPBE": 0.26}, {"member": "CoSi₂(110)", "rev-vdW-DF2": 2.21, "r²SCAN+rVV10": 2.32, "optB88-vdW": 2.2, "RPBE": 2.24}, {"member": "CoSi₂(111)", "rev-vdW-DF2": 1.32, "r²SCAN+rVV10": 1.36, "optB88-vdW": 1.34, "RPBE": 1.35}, {"member": "Cu(111)", "rev-vdW-DF2": 1.62, "r²SCAN+rVV10": 1.67, "optB88-vdW": 1.64, "RPBE": 1.67}, {"member": "Ir(100)", "rev-vdW-DF2": 0.96, "r²SCAN+rVV10": 0.93, "optB88-vdW": 1.0, "RPBE": 0.99}, {"member": "IrAl(110)", "rev-vdW-DF2": 1.34, "r²SCAN+rVV10": 1.31, "optB88-vdW": 1.47, "RPBE": 1.5}, {"member": "IrSi(011)", "rev-vdW-DF2": 1.81, "r²SCAN+rVV10": 1.92, "optB88-vdW": 1.92, "RPBE": 2.03}, {"member": "MnP-type RhSi(011)", "rev-vdW-DF2": 2.04, "r²SCAN+rVV10": 2.2, "optB88-vdW": 2.13, "RPBE": 2.28}, {"member": "Mo(110)", "rev-vdW-DF2": 0.17, "r²SCAN+rVV10": 0.15, "optB88-vdW": 0.18, "RPBE": 0.16}, {"member": "Ni(111)", "note": "On a rigid slab the saddle has no imaginary mode, so its lowest one is left out of the rates. ", "rev-vdW-DF2": 0.75, "r²SCAN+rVV10": 0.81, "optB88-vdW": 0.83, "RPBE": 0.81}, {"member": "NiAl(100)", "rev-vdW-DF2": 2.06, "r²SCAN+rVV10": 2.23, "optB88-vdW": 2.02, "RPBE": 2.1}, {"member": "NiAl(110)", "rev-vdW-DF2": 0.96, "r²SCAN+rVV10": 0.92, "optB88-vdW": 1.05, "RPBE": 0.91}, {"member": "NiSi(010)", "rev-vdW-DF2": 0.92, "r²SCAN+rVV10": 0.98, "optB88-vdW": 0.94, "RPBE": 0.97}, {"member": "NiSi(111)", "rev-vdW-DF2": 1.6, "r²SCAN+rVV10": 1.6, "optB88-vdW": 1.67, "RPBE": 1.78}, {"member": "NiSi₂(111)", "rev-vdW-DF2": 2.45, "r²SCAN+rVV10": 2.66, "optB88-vdW": 2.44, "RPBE": 2.52}, {"member": "Ni₂Al₃(10-11)", "rev-vdW-DF2": 1.5, "r²SCAN+rVV10": 1.53, "optB88-vdW": 1.53, "RPBE": 1.53}, {"member": "Pt(111)", "rev-vdW-DF2": 1.1, "r²SCAN+rVV10": 1.14, "optB88-vdW": 1.14, "RPBE": 1.13}, {"member": "PtSi(011)", "note": "CH* moves an atom of the slab by 0.8 Å, so it doesn't simply lie on the face as that was cut. The top moves an atom of the slab by 1.16 Å, so it doesn't simply lie on the face as that was cut.", "rev-vdW-DF2": 2.5, "r²SCAN+rVV10": 2.62, "optB88-vdW": 2.43, "RPBE": 2.57}, {"member": "Rh(100)", "rev-vdW-DF2": 0.88, "r²SCAN+rVV10": 0.86, "optB88-vdW": 1.03, "RPBE": 0.97}, {"member": "RhAl(110)", "note": "On a rigid slab the saddle has no imaginary mode, so its lowest one is left out of the rates. ", "rev-vdW-DF2": 1.21, "r²SCAN+rVV10": 1.29, "optB88-vdW": 1.18, "RPBE": 1.29}, {"member": "TaSi₂(10-12)", "note": "The top moves an atom of the slab by 1.36 Å, so it doesn't simply lie on the face as that was cut.", "rev-vdW-DF2": 0.89, "r²SCAN+rVV10": 1.04, "optB88-vdW": 0.87, "RPBE": 1.09}, {"member": "TiN(100)", "rev-vdW-DF2": 1.73, "r²SCAN+rVV10": 1.95, "optB88-vdW": 1.96, "RPBE": 2.27}, {"member": "tetragonal MoSi₂(112)", "note": "CH* moves distant atoms of the slab by up to 0.46 Å, so its energy may include a change of the face itself. The top moves distant atoms of the slab by up to 0.48 Å, so its energy may include a change of the face itself.", "rev-vdW-DF2": 1.11, "r²SCAN+rVV10": 1.17, "optB88-vdW": 1.17, "RPBE": 1.26}, {"member": "η₂-CuAl(001)", "note": "The top moves an atom of the slab by 0.78 Å, so it doesn't simply lie on the face as that was cut.", "rev-vdW-DF2": 2.12, "r²SCAN+rVV10": 2.14, "optB88-vdW": 2.14, "RPBE": 2.21}, {"member": "θ-CuAl₂(001)", "rev-vdW-DF2": 1.59, "r²SCAN+rVV10": 1.55, "optB88-vdW": 1.61, "RPBE": 1.75}], "agreement": {"margin": 0.05, "all methods but RPBE": {"on_each_member's_sign": {"agree": 27, "disagree": 0}, "on_each_pair's_order": {"agree": 318, "disagree": 9, "too_close_to_tell": 24}}, "all methods": {"on_each_member's_sign": {"agree": 27, "disagree": 0}, "on_each_pair's_order": {"agree": 309, "disagree": 15, "too_close_to_tell": 27}}, "r²SCAN+rVV10 against rev-vdW-DF2": {"on_each_member's_sign": {"agree": 27, "disagree": 0}, "on_each_pair's_order": {"agree": 323, "disagree": 5, "too_close_to_tell": 23}, "mean_difference": 0.0648, "mean_absolute_difference_as_percent_of_the_mean_size": 6.2, "mean_absolute_difference_in_changes_between_members_as_percent_of_their_mean_size": 14.5}, "optB88-vdW against rev-vdW-DF2": {"on_each_member's_sign": {"agree": 27, "disagree": 0}, "on_each_pair's_order": {"agree": 330, "disagree": 0, "too_close_to_tell": 21}, "mean_difference": 0.0444, "mean_absolute_difference_as_percent_of_the_mean_size": 4.2, "mean_absolute_difference_in_changes_between_members_as_percent_of_their_mean_size": 9.9}, "RPBE against rev-vdW-DF2": {"on_each_member's_sign": {"agree": 27, "disagree": 0}, "on_each_pair's_order": {"agree": 321, "disagree": 7, "too_close_to_tell": 23}, "mean_difference": 0.0926, "mean_absolute_difference_as_percent_of_the_mean_size": 7.8, "mean_absolute_difference_in_changes_between_members_as_percent_of_their_mean_size": 17.2}}}]}